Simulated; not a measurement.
{"formula": "HgCdTe2", "space_group": "P3m1", "property": "point defect", "of": {"defect": "Li on Hg's site"}, "method": {"name": "r²SCAN+rVV10 supercell at one k-point, searched from several starting structures in PBEsol, corrected for its size, and set against HSE06's band edges", "program": "VASP 6.6.1, with our DFT code for the band edges and the permittivity, and pydefect 0.10.1 for the correction", "known_error": "Twenty-four acceptors' levels were 0.26 eV from measured ones on average, and mostly too deep; formation energies were 0.5 eV off for Schottky and Frenkel pairs, nearly all in halides, and a like calculation of neutral oxygen vacancies was 0.8 eV off."}, "notes": ["Only the nearest neighbours are listed, so longer bonds may be left out.", "The remaining notes are on the crystal's structure and ground state.", "With spin–orbit coupling a gap in r²SCAN+rVV10 is usually too narrow, so it needn't be nearer the real one than the gap without."], "caution": "Some of these results are doubtful; see the notes after them.", "values": {"host_band_gap_eV": 0.61, "stable_charges": [0, -1], "transition_levels": [{"charges": "0/-1", "above_valence_band_eV": 0.04, "below_conduction_band_eV": 0.57, "kind": "shallow acceptor"}], "formation_energy_with_fermi_level_at_valence_band_top_eV": {"+1": 0.95, "0": 0.6, "-1": 0.65}, "formation_energy_with_fermi_level_in_mid_gap_eV": 0.34, "growth_for_these_energies": {"favours_the_defect": "most", "chemical_potentials_from_elements_at_0_K_eV": {"Li": -1.77, "Hg": -0.32}, "in_equilibrium_with": ["the phases into which the crystal would decompose, in its place", "elemental Te", "solid HgTe from the Materials Project", "solid Li₂Te from the Materials Project"]}}, "structure": {"cell": {"a": 4.606, "c": 7.556}, "sites": [["Hg", "1a", 0, 0, 0], ["Cd", "1b", "1/3", "2/3", 0.4985], ["Te", "1a", 0, 0, 0.3747], ["Te", "1b", "1/3", "2/3", 0.8731]], "relaxed_in": "r²SCAN+rVV10", "starting_structure": "a calculated one from the Open Quantum Materials Database"}, "ground_state": {"method": "r²SCAN+rVV10", "program": "our DFT code", "energy_above_hull_meV_per_atom": 9, "magnetic_order": "none"}, "notes_on_the_results": {"notes": ["Charges from +1 to −1 were calculated, in a supercell of 48 atoms whose images lie 11.9 Å apart. There, at one mean-value k-point, away from Γ, VASP relaxed ten defect structures with PBEsol, and then, with r²SCAN+rVV10, the best at each charge that the defect held. A relaxation stops, often at its first step in the second functional, once it is predicted to gain under 4 meV more in the first or 8 meV in the second, and that gain is counted. One that runs out of steps may have up to 50 meV left. The size correction (after Kumagai and Oba) uses a static permittivity of 14.0 to 14.4 by axis, from our DFT code's perturbation theory with r²SCAN. That functional gives this crystal a direct gap of only 0.24 eV, so the permittivity is a rough one, from a coarse k-mesh that avoids the points of high symmetry.", "Aligned by the mean electrostatic potential, HSE06's valence-band top lies 0.20 eV below r²SCAN+rVV10's, and its conduction-band bottom 0.21 eV above r²SCAN+rVV10's, whose gap is 0.20 eV with the supercell's settings. Spin–orbit coupling is left out, and may narrow that gap by up to a few tenths of an eV. Unless it is said below, a deep level stays put while those edges move, so its depth changes by that edge's shift.", "The level (0/−1) is shallow: no deeper state of its hole was found by a search that began in PBEsol, and a hydrogen-like model with a calculated band mass of 0.63 free-electron masses binds it by roughly 0.042 eV. No positive state was found to be stable in the gap (though the crossing (+1/−1) lies only 0.15 eV inside the valence band).", "At a charge of −1, it has 4 Te at 2.73 Å, where Hg had 4 Te at 2.83 Å.", "At a charge of +1 it or the atoms near it can rearrange, but the best such structure that was found misses being stable by 0.34 eV where it comes nearest: it has 4 Te at 2.60 to 2.77 Å, where Hg had 4 Te at 2.83 Å, and lies 0.6 Å off the site, and 2 Te atoms have moved 0.8 to 0.9 Å towards the defect's site, and two Te have formed a bond of 2.83 Å.", "These energies put the crystal 9 meV per atom above its competing phases of other formulas, which is within the functional's error, so it is taken as level with them, which narrows the chemical potentials' range or fixes them.", "Another form of this crystal is 5 meV per atom lower, so this one may be unstable to a distortion that this supercell can't hold.", "The remaining notes are on the crystal's structure and ground state.", "In r²SCAN+rVV10, a gap as narrow as this crystal's is often half the real one, or less."]}, "run_times": {"this_property": ["Our DFT code, r²SCAN single point, 2 runs (4 atoms): 4 s (75 k-points) and 8 s (320 k-points) on 4 vCPUs (AMD EPYC).", "Our DFT code, r²SCAN single point with band energies, 4 runs (4 atoms, 196 k-points): from 7 s (bands at 7 k-points) to 11 s (bands at 117 k-points) on 4 vCPUs (AMD EPYC), summing to 35 s.", "Our DFT code, HSE06 single point (4 atoms, 144 k-points): 26 s on 16 vCPUs (AMD EPYC).", "Our DFT code, HSE06 single point with band energies (4 atoms, 144 k-points, bands at 4 k-points): 45 s on 16 vCPUs (AMD EPYC).", "Our DFT code, r²SCAN DFPT permittivity and Born charges with their ground state (4 atoms, 75 k-points): 2.5 min on 4 vCPUs (AMD EPYC).", "Our DFT code, r²SCAN DFPT Γ-point phonons with their ground state (4 atoms, 75 k-points): 6.7 min on 4 vCPUs (AMD EPYC).", "pydefect, finite-size charge corrections, 9 runs: 2 to 4 s each on 4 vCPUs, summing to 26 s.", "Its runs, timed or not, include those on the perfect crystal, and any on an element, but not those behind its hull of competing phases."]}}